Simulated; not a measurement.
{"formula": "Cu2InAlS4", "space_group": "I-4", "property": "Raman spectrum", "method": {"name": "harmonic modes at Γ, from force constants, Born charges and Raman tensors by perturbation theory in r²SCAN, with Placzek's formula for a powder's areas at 532 nm and 300 K, off resonance", "program": "The DFT code, with our own scripts for the modes, their symmetries and their areas", "known_error": "In our tests on 40 insulators, half of 110 measured Raman lines were met within 1.4%, and nine in ten within 7%; the line of largest area was the one that is measured strongest in 8 of 10 crystals (whose spectra we took from memory), and no efficiency was set against a measured one."}, "notes": ["Strongest means of largest area. Widths aren't calculated, and a narrow line may stand taller.", "Only a few kinds of bond are examined in naming a mode's motion, so it may also stretch others.", "Copper's filled 3d levels lie too high in r²SCAN, which often makes the gap far too narrow, so the electrons' response may be several times too large.", "Stability away from Γ wasn't calculated.", "The remaining notes are on the crystal's structure and ground state.", "r²SCAN puts Cu's and Ag's filled d levels too high, so such a compound's gap is typically 0.6 to 1.1 eV too narrow, and can close."], "caution": "Some of these results are doubtful; see the notes after them.", "structure": {"cell": {"a": 5.406, "c": 10.805}, "sites": [["Cu", "2a", 0, 0, 0], ["Cu", "2c", 0, 0.5, 0.25], ["In", "2b", 0, 0, 0.5], ["Al", "2d", 0, 0.5, 0.75], ["S", "8g", 0.2319, 0.2399, 0.8674]], "relaxed_in": "r²SCAN", "starting_structure": "a calculated one from the Materials Project"}, "values": {"lines_allowed_by_symmetry": 15, "strongest_line_cm-1": 302, "strongest_line_percent_of_area": 61, "strongest_line_efficiency_1e-9_per_cm_per_sr": 6700, "total_efficiency_1e-9_per_cm_per_sr": 11000, "lines": [{"frequency_cm-1": 75, "symmetry": "E", "area_percent_of_strongest": 3, "kinetic_energy_and_motion": "Cu 70%, In 15%"}, {"frequency_cm-1": 88, "symmetry": "B", "area_percent_of_strongest": "<1", "kinetic_energy_and_motion": "Cu 47%, In 42%"}, {"frequency_cm-1": 105, "symmetry": "B", "area_percent_of_strongest": "<1", "kinetic_energy_and_motion": "Cu 85%"}, {"frequency_cm-1": 108, "symmetry": "E", "area_percent_of_strongest": "<1", "kinetic_energy_and_motion": "Cu 48%, In 32%"}, {"frequency_cm-1": 170, "symmetry": "E", "area_percent_of_strongest": 18, "kinetic_energy_and_motion": "Cu 37%, S 36%, Al 19%; stretches Cu–S"}, {"frequency_cm-1": 204, "symmetry": "B", "area_percent_of_strongest": 7, "kinetic_energy_and_motion": "S 38%, Cu 24%, In 19%; stretches Cu–S"}, {"frequency_cm-1": 256, "symmetry": "B", "area_percent_of_strongest": 8, "kinetic_energy_and_motion": "S 78%; stretches Cu–S"}, {"frequency_cm-1": 260, "symmetry": "E", "area_percent_of_strongest": 11, "kinetic_energy_and_motion": "S 83%; stretches Cu–S"}, {"frequency_cm-1": 283, "symmetry": "A", "area_percent_of_strongest": 1, "kinetic_energy_and_motion": "S 100%; stretches Cu–S"}, {"frequency_cm-1": 302, "symmetry": "A", "area_percent_of_strongest": 100, "kinetic_energy_and_motion": "S 100%"}, {"frequency_cm-1": 314, "symmetry": "E", "area_percent_of_strongest": 4, "kinetic_energy_and_motion": "S 82%, In 15%"}, {"frequency_cm-1": 341, "symmetry": "B", "area_percent_of_strongest": 7, "kinetic_energy_and_motion": "S 88%"}, {"frequency_cm-1": 348, "symmetry": "A", "area_percent_of_strongest": 2, "kinetic_energy_and_motion": "S 100%"}, {"frequency_cm-1": 421, "symmetry": "B", "area_percent_of_strongest": "<1", "kinetic_energy_and_motion": "Al 56%, S 44%; stretches Al–S"}, {"frequency_cm-1": 425, "symmetry": "E", "area_percent_of_strongest": 1, "kinetic_energy_and_motion": "Al 60%, S 40%; stretches Al–S"}], "optical_modes_by_where_symmetry_allows_them": {"Raman": "3A", "Raman and infrared": "6B + 6E"}, "mean_electronic_permittivity": 6.92}, "ground_state": {"method": "r²SCAN", "program": "dft", "energy_above_hull_meV_per_atom": 5, "magnetic_order": "none"}, "notes_on_the_results": {"notes": ["In the vibration at 302 cm⁻¹, with the largest move of an atom taken as 0.1 Å, the first-order changes of length include +0.04 Å for Al–S (2.27 Å long), −0.05 Å for Cu–S (2.30 to 2.32 Å long) and +0.08 Å for In–S (2.48 Å long).", "For the three strongest lines, the sites with at least 15% of the kinetic energy are: S (100%) in the A line at 302 cm⁻¹; S (36%), Cu2 (28%) and Al (19%) in the E line at 170 cm⁻¹; S (83%) in the E line at 260 cm⁻¹. An element's sites are numbered in the structure's order.", "With a least direct gap of only 1.17 eV in r²SCAN, the Raman strengths are rough, and in our test a gap of 1.2 eV gave ZnO the wrong strongest line. They grow fast as a gap narrows, so any error in the gap shows in them, and a laser of 2.33 eV that is near the real gap, or above it, gives other strengths, by resonance.", "Polar modes are given at their transverse frequencies, with only the Raman area that is scattered within about 15 cm⁻¹ of those. Their longitudinal and oblique waves scatter at other frequencies, up to 450 cm⁻¹, and are left out of the lines, the total and the shares."]}, "run_times": {"this_property": ["r²SCAN DFPT Γ-point phonons, permittivity and Born charges with their ground state (8 atoms, 128 k-points, further k-points of its own for the field's response): 32 s on 16 vCPUs (AMD EPYC 9R45).", "r²SCAN DFPT Raman tensors and χ⁽²⁾ with their ground state (8 atoms, 5×5×5 k-mesh, 8×8×8 k-mesh for the density and further k-points of its own for the field's response): 2.4 min on 16 vCPUs (AMD EPYC).", "Together these used 47 vCPU-minutes."]}}